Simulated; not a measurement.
{"formula": "KMgVBr6", "space_group": "C2/c", "property": "relaxed structure and formation energy", "method": {"name": "r²SCAN+U+rVV10 (U = 1 eV on V)", "program": "dft", "known_error": "On oxides and halides with a U in our tests, it missed measured formation enthalpies by 0.03 eV per atom and volumes by 2% on average. Its competing phases and elements may have used any of our builds. Put on one zero, their energies agreed within 0.13 meV per atom in nine of ten, but about one magnetic run in fifty ended in another state."}, "notes": ["A learned potential took the relaxation's first steps, and DFT finished it. No distortion of lower symmetry was looked for, except any that an order of spins or orbitals brings, so the crystal may be unstable against one.", "The hull is built from a list of measured and predicted phases of these elements, in the same method. Most of those were relaxed by a learned potential and then loosely by DFT, which in a few left the potential's cell as it was.", "The energies of the metals with a U, and of O₂, F₂ and Cl₂, each have a shift that is fitted to measured formation enthalpies.", "A label such as Br1 counts that element's sites, in the structure's order.", "The formation energy is relative to bcc K, hcp Mg, V's fitted energy and solid Br₂.", "Our list of phases has no other structure of this formula, so none was compared.", "In our tests on five chlorides and bromides, the gap in r²SCAN with a U was up to 1.5 eV too narrow.", "r²SCAN+U+rVV10 can choose the wrong magnetic order, or give one to a crystal that really has none.", "With a U, an order of the d orbitals can distort a crystal far more than it really does."], "caution": "Some of these results are doubtful; see the notes after them.", "structure": {"cell": {"a": 6.745, "b": 11.691, "c": 14.035, "beta": 90.44}, "sites": [["K", "4a", 0, 0, 0], ["Mg", "4e", 0, 0.3335, 0.25], ["V", "4e", 0, 0.6679, 0.25], ["Br", "8f", 0.1254, 0.4944, 0.8575], ["Br", "8f", 0.1766, 0.1882, 0.8564], ["Br", "8f", 0.1924, 0.1812, 0.3558]], "relaxed_in": "r²SCAN+U+rVV10 (U = 1 eV on V)", "before_relaxation": {"source": "a calculated one from the Alexandria database", "space_group": "P-31c", "cell": {"a": 6.832, "c": 14.73}, "sites": [["K", "2b", 0, 0, 0], ["Mg", "2c", "1/3", "2/3", 0.25], ["V", "2d", "2/3", "1/3", 0.25], ["Br", "12i", 0.0138, 0.3777, 0.6488]]}}, "values": {"formation_energy_eV_per_atom": -1.46, "energy_above_hull_meV_per_atom": 27, "band_gap_eV": 1.4, "gap_is_direct": false, "least_direct_gap_eV": 1.42, "density_g_per_cm3": 3.56, "volume_Å3_per_atom": 30.74, "magnetic_order": "ferromagnetic", "kind_of_order_is_decided_in_this_method": false, "net_moment_μB_per_formula_unit": 2.0, "dimensions_of_bonding": 3, "is_polar": false, "nearest_neighbours_Å": {"V–Br": 2.54, "Mg–Br": 2.65, "K–Br": 3.21}, "neighbours": {"K": "6 Br (4 at 3.21 and 2 at 3.22 Å) [KBr₆ octahedron, angles 84 to 96°]", "Mg": "6 Br (4 at 2.65 and 2 at 2.66 Å) [MgBr₆ octahedron, angles 81 to 98°]", "V": "6 Br (2 at 2.54, 2 at 2.56 and 2 at 2.57 Å) [VBr₆ octahedron, angles 85 to 97°]", "Br1": "1 V at 2.56 Å, 1 Mg at 2.65 Å and 1 K at 3.21 Å", "Br2": "1 V at 2.54 Å, 1 Mg at 2.66 Å and 1 K at 3.22 Å", "Br3": "1 V at 2.57 Å, 1 Mg at 2.65 Å and 1 K at 3.21 Å"}, "shortest_distances_of_other_pairs_Å": {"Mg–V": 3.89}, "lowest_mixture_of_other_formulas": [{"formula": "KMgBr3", "space_group": "Pnma", "share_of_atoms": 0.556, "formation_energy_eV_per_atom": -1.839, "structure_is_from": "Alexandria"}, {"formula": "VBr3", "space_group": "P-1", "share_of_atoms": 0.444, "formation_energy_eV_per_atom": -1.048, "structure_is_by_analogy": true}], "energy_above_that_mixture_meV_per_atom": 27}, "notes_on_the_results": {"notes": ["The lowest orders that were compared lie within 1 meV per magnetic atom of each other, so in this method the crystal would order only below about 10 K, if at all, unless other pairs of spins couple more strongly.", "The crystal's relaxation began in space group P-31c with 18 atoms in the primitive cell, and didn't keep that symmetry.", "Through its 6 Br, Mg shares edges with 3 V. Through its 6 Br, V shares edges with 3 Mg. That count leaves out K.", "The magnetic order is undecided, since the lowest states are too close to rank with confidence.", "Occupations of the d shells' natural orbitals, out of 1 for each spin, with U = 1 eV on V: V, majority 0.99 × 2, 0.32, 0.30, 0.14 and minority 0.24, 0.23, 0.08, 0.06 × 2.", "The electrons with a U may settle in several states, and this is the lowest that a search found in this cell. The orbitals with a U have less symmetry than the starting structure, and the atoms were free to follow.", "The band gap is indirect, from Γ to the zone-boundary point k = (0, 1, 0). Both edges of the gap belong to the majority spin. The least direct gap within one spin lies at a point near k = (0, 1, 0.39). Here k is in the reciprocal axes of the conventional cell."]}, "run_times": {"relaxation_and_ground_state": ["The learned potential PET-OMat, first guess at the structure, which DFT may not use (18 atoms): 8 s on 4 vCPUs (AMD EPYC).", "r²SCAN+U+rVV10 single point (18 atoms, 32 k-points, spin-polarised): 25 s on 16 vCPUs (Intel Xeon).", "r²SCAN+U+rVV10 search for the lowest filling of the orbitals, 3 runs (18 atoms, 9 k-points, spin-polarised, light settings): 50 s to 10 min each on 4 vCPUs (Intel Xeon), summing to 18 min.", "r²SCAN+U+rVV10 single point, 14 runs (spin-polarised): from 8 s (18 atoms, 18 k-points, light settings) to 42 s (18 atoms, 32 k-points) on 16 vCPUs, summing to 5.0 min.", "r²SCAN+U+rVV10 single point, 9 runs (18 atoms): from 18 s (12 k-points, spin-polarised, light settings) to 53 s (16 k-points, spin-polarised) on 4 vCPUs (Intel Xeon), summing to 4.3 min.", "r²SCAN+U+rVV10 relaxation, 5 runs (18 atoms, spin-polarised): from 29 s (16 k-points, 5 steps) to 2.0 min (16 k-points, 8 steps) on 16 vCPUs (Intel Xeon), summing to 5.5 min.", "r²SCAN+U+rVV10 single point with band energies, 3 runs (18 atoms, 75 k-points, spin-polarised): from 46 s (bands at 43 k-points) to 52 s (bands at 57 k-points) on 16 vCPUs, summing to 2.4 min.", "Together these used 5.0 vCPU-hours."]}}